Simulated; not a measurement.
{"formula": "Sc3BSb", "space_group": "Pm-3m", "property": "optical response and colour of a metal", "method": {"name": "r²SCAN", "program": "dft", "known_error": "In our tests on 21 metals, its reflectance near 633 nm missed the measured one by 4 percentage points in the median, but by 19 to 28 in copper, TiN and AuAl₂, and in an earlier test by 38 in VN."}, "notes": ["The spectrum is that of independent particles, without local fields or spin–orbit coupling. The free electrons' damping isn't calculated, but taken as 0.1 eV. The transitions between bands are smeared by 0.1 eV, and their lifetimes, which would smooth peaks and dips, are left out.", "A reflectance is a flat surface's at normal incidence, and the colour is that of its mirror reflection in daylight. They and ε are means over polarisations. The film is free-standing and has that mean ε, and the sunlight is AM1.5G. The sphere is far smaller than the wavelength, and a value for a range is a mean over photon energy. The dip is the lowest clear local minimum from 390 to 750 nm, and its place is only rough.", "The lowest plasmon is taken as the first energy at which ε₁ rises through zero with an ε₂ under 2, or under 5 if that zero is sharp. The strongest peak of energy loss can lie far higher. Over 8 eV ε₁ often grazes zero, so the plasmon can be many eV wide, and another zero could have counted. Its energy hasn't been tested against measurement."], "structure": {"cell": {"a": 4.628}, "sites": [["Sc", "3c", 0, 0.5, 0.5], ["B", "1b", 0.5, 0.5, 0.5], ["Sb", "1a", 0, 0, 0]], "relaxed_in": "r²SCAN", "starting_structure": "a calculated one from the Alexandria database"}, "values": {"unscreened_plasma_energy_of_free_electrons_eV": 3.01, "lowest_plasmon_eV": 15.38, "interband_onset_eV": 0.37, "reflectance_percent": {"450 nm": 43, "550 nm": 41, "633 nm": 48, "650 nm": 49}, "permittivity_at_633_nm": {"ε1": 2.9, "ε2": 17}, "dip_in_reflectance": {"wavelength_nm": 480, "reflectance_percent": 39}, "interband_ε2": {"0.5 eV": 5.2, "0.75 eV": 15, "1 eV": 21, "1.25 eV": 17, "1.5 eV": 19, "2 eV": 15, "3 eV": 21, "5 eV": 9.5}, "colour_CIELAB": {"L*": 71, "a*": 6, "b*": -1, "C*": 6}, "sunlight_absorbed_by_an_opaque_piece_percent": 53, "daylight_through_a_10_nm_film_percent": 33, "absorption_of_a_small_sphere_in_water_um2_per_um3": {"400 to 700 nm": 12, "700 to 1350 nm": 4.9}, "mean_interband_ε2_from_800_to_2500_nm": 17}, "ground_state": {"method": "r²SCAN", "program": "dft", "energy_above_hull_meV_per_atom": 59, "magnetic_order": "none"}, "notes_on_the_results": {"notes": ["The mean ε₁ first rises through zero at 0.51 eV, but with an ε₂ of 12 that is too damped to count as a plasmon. The lowest zero that is sharp, or has little loss, is the plasmon at 15.38 eV.", "Up to 8 eV, the mean ε₂ of the transitions between bands has local peaks of 22 at 1.0 eV, 20 at 1.7 eV, 21 at 3.0 eV and 5.2 at 6.7 eV. It first reaches 1 at 0.37 eV. A clear window, in which it stays under 1 just above the plasmon, is looked for only where the plasmon lies under 5 eV.", "Between 0.5 and 5 eV, a small sphere of it in water absorbs with its most prominent peak at 4.36 eV, where its cross-section for each volume is 53 μm² per μm³ and ε is −1.1 + 8.0i. The sphere's plasmon needs ε₁ near −3.5 and a small ε₂."]}, "run_times": {"this_property": ["r²SCAN single point with independent-particle optics (5 atoms, 686 k-points, 72 bands, k·p interpolation between the k-points): 23 s on 4 vCPUs (AMD EPYC)."]}}